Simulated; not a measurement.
{"formula": "PbWO4", "space_group": "I4_1/a", "property": "relaxed structure and ground state", "method": {"name": "rVV10", "program": "VASP 6.6.1", "in_general": "The crystal is relaxed with density functional theory in VASP, a plane-wave PAW code, using rVV10, a nonlocal van der Waals functional, with spin. DFT starts from a learned potential's guess (PET-MAD or PET-OMat) where that lies near the starting structure, and from the starting structure too where the guess goes far. A few collinear magnetic orders are tried wherever a moment survives, and the relaxation keeps the starting symmetry unless such an order lowers it. All this is at 0 K, for perfectly ordered crystals, without zero-point energy, spin–orbit coupling or a Hubbard U. VASP gives the energies, forces and stresses, and our own optimiser moves the atoms and the cell, with the stress corrected for the finite cutoff.", "caveats": ["Spin–orbit coupling, which is left out, may narrow this gap. In our tests on 186 insulators with lead, pooled over methods from PBE and r²SCAN to hybrids and G₀W₀, it took 0.3 eV off the gap in the median, and up to 1.4."]}, "values": {"volume_Å3_per_atom": 15.47, "density_g_per_cm3": 8.14, "formation_energy_eV_per_atom": -2.116, "band_gap_eV": 3.2, "least_direct_gap_eV": 3.3, "magnetic_order": "none"}, "structure": {"origin_choice": 2, "cell": {"a": 5.528, "c": 12.151}, "sites": [["Pb", "4a", 0, 0.25, 0.125], ["W", "4b", 0, 0.25, 0.625], ["O", "16f", 0.1431, 0.0173, 0.7076]], "relaxed_in": "rVV10", "starting_structure": "a measured one from the Crystallography Open Database", "before_relaxation": {"space_group": "I4_1/a", "origin_choice": 2, "cell": {"a": 5.432, "c": 12.048}, "sites": [["Pb", "4a", 0, 0.25, 0.125], ["W", "4b", 0, 0.25, 0.625], ["O", "16f", 0.1416, 0.0158, 0.7092]]}}, "measured": ["Measured at 290 K: a = 5.432 Å and c = 12.048 Å (Chipaux et al., Journal of Alloys and Compounds, 2001; COD 9009813). The relaxed volume is 4.5% larger. In the measured cell, the relaxed fractional coordinates put every atom within 0.03 Å of its measured place."], "notes_on_the_results": {"notes": ["Relaxed PbWO₄: space group I4_1/a, 12 atoms in the primitive cell, 15.47 Å³ per atom, 8.14 g/cm³", "Neighbours: Pb has 8 O (4 at 2.64 and 4 at 2.66 Å) [PbO₈ triangular dodecahedron]. W has 4 O at 1.81 Å [WO₄ tetrahedron]. O has 1 W at 1.81 Å and 2 Pb at 2.64 and 2.66 Å. The shortest Pb–W distance is 3.91 Å.", "Formation energy: −2.116 eV per atom, from fcc Pb (space group Fm-3m), bcc W (space group Im-3m) and O₂ molecules.", "Magnetism: no moments survive from a start with parallel spins.", "Band gap (rVV10): 3.20 eV, indirect, from a point near k = (0.34, 0.39, 0) to a point near k = (0.47, 0.01, 0). The least direct gap is 3.30 eV, at a point near k = (0.46, 0.01, 0). Spin–orbit coupling, which is left out, may narrow this gap. In our tests on 186 insulators with lead, pooled over methods from PBE and r²SCAN to hybrids and G₀W₀, it took 0.3 eV off the gap in the median, and up to 1.4. Here k is in the reciprocal axes of the conventional cell."]}, "run_times": {"this_calculation": ["VASP, rVV10 single point (12 atoms, 32 k-points, spin-polarised, light settings): 2.1 min on 16 vCPUs (AMD EPYC).", "The learned potential PET-OMat, finite-difference Hessian to precondition DFT's relaxation, 2 runs (12 atoms): 11 s each on 4 vCPUs (AMD EPYC).", "VASP, rVV10 relaxation, 2 runs (12 atoms, 3 steps): 2.0 min (32 k-points) and 4.6 min (128 k-points) on 16 vCPUs (AMD EPYC).", "VASP, rVV10 single point with band energies (12 atoms, 4×4×4 k-mesh, bands at 71 k-points): 2.3 min on 16 vCPUs (AMD EPYC).", "Together these used 3.0 vCPU-hours."]}}